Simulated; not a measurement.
{"formula": "SrSnS3", "space_group": "Pnma", "property": "point defect", "of": {"defect": "Sr on Sn's site"}, "method": {"name": "HSE06 supercell at one k-point, with the atoms held where r²SCAN left them after a search in PBEsol, and corrected for its size", "program": "VASP 6.6.1, with our DFT code for the band gap and the permittivities, and pydefect 0.10.1 for the correction", "known_error": "This sort of defect wasn't checked systematically, but donors' levels deeper than 0.1 eV were 0.3 eV from measured ones on average, and anion vacancies' 0.5 eV; it binds localised holes less deeply than our study in r²SCAN, by up to 2 eV in the widest gaps."}, "notes": ["Charges from 0 to −2 were calculated, in a supercell of 80 atoms whose images lie 11.4 Å apart. There, at one mean-value k-point, away from Γ, VASP relaxed nine defect structures with PBEsol, and then, with r²SCAN, the best at each charge that the defect held. A relaxation stops, often at its first step in the second functional, once it is predicted to gain under 4 meV more in the first or 8 meV in the second, and that gain is counted. One that runs out of steps may have up to 50 meV left. The size correction (after Kumagai and Oba) uses a static permittivity of 14 to 20 by axis.", "VASP then ran HSE06 on four of the defect's structures and on the perfect cell, with the atoms held. Those are the states that were stable in r²SCAN or might become so, and the hybrid hasn't tested any other charge. The valence-band top is the perfect cell's highest level, moved by r²SCAN's step from its k-point to the true top, and the gap of 1.6 eV is HSE06's by our DFT code. These values leave out spin–orbit coupling, which hardly changes the ground state's gap.", "This Sr has no valence electron left to give once the defect's charge is −2, so at 0 the further holes are on the host's atoms. Only the nearest neighbours are listed, so longer bonds may be left out.", "The remaining notes are on the crystal's structure and ground state.", "The gap in r²SCAN is typically 20 to 30% too narrow, by our tests."], "caution": "Some of these results are doubtful; see the notes after them.", "values": {"host_band_gap_eV": 1.61, "stable_charges": [0, -2], "further_charges_may_be_stable": true, "transition_levels": [{"charges": "0/-2", "above_valence_band_eV": 1.32, "below_conduction_band_eV": 0.28}]}, "structure": {"cell": {"a": 8.336, "b": 3.888, "c": 14.179}, "sites": [["Sr", "4c", 0.0754, 0.25, 0.1769], ["Sn", "4c", 0.3278, 0.25, 0.9422], ["S", "4c", 0.2039, 0.25, 0.785], ["S", "4c", 0.3472, 0.25, 0.5047], ["S", "4c", 0.4737, 0.25, 0.1043]], "relaxed_in": "r²SCAN", "starting_structure": "a calculated one from the Materials Project"}, "ground_state": {"method": "r²SCAN", "program": "our DFT code", "energy_above_hull_meV_per_atom": 4, "magnetic_order": "none"}, "notes_on_the_results": {"notes": ["As the Fermi level rises through the gap, the defect's charge goes from 0 to −2. (0/−2) lies 1.32 eV above the valence-band top and 0.28 eV below the conduction-band bottom. It takes more than one electron at once (negative U), and there the charge −1 lies 0.44 eV higher. No positive state was found to be stable in the gap.", "Counting from the valence-band top, the study from r²SCAN's energies, in the same gap, has (0/−2) at 1.24 eV. Not all of that study's levels are settled.", "At a charge of −2, it has 6 S at 2.76 to 2.88 Å, where Sn had 6 S at 2.46 to 2.64 Å. At a charge of 0, it has 6 S at 2.73 to 3.29 Å, where Sn had 6 S at 2.46 to 2.64 Å, and two S have formed a bond of 2.11 Å.", "No run was made at a positive charge, since the search stops where PBEsol shows no level of the defect's own for more holes, so such a state isn't ruled out. That near the conduction-band bottom, and at so high a charge, (0/−2) may not lie in the gap at all, given the error of the correction for the cell's size."]}, "run_times": {"this_property": ["Our DFT code, r²SCAN single point (20 atoms, 24 k-points): 17 s on 4 vCPUs (AMD EPYC).", "Our DFT code, HSE06 single point with band energies (20 atoms, 32 k-points, bands at 4 k-points): 2.6 min on 32 vCPUs (AMD EPYC).", "Our DFT code, r²SCAN single point with band energies (20 atoms, 42 k-points, bands at 4 k-points): 23 s on 4 vCPUs (AMD EPYC).", "Our DFT code, r²SCAN DFPT Γ-point phonons, permittivity and Born charges with their ground state (20 atoms, 60 k-points, further k-points of its own for the field's response): 1.7 min on 16 vCPUs (AMD EPYC).", "pydefect, finite-size charge corrections, 18 runs: 2 to 6 s each on 4 vCPUs (AMD EPYC), summing to 55 s.", "Its runs, timed or not, include those on the perfect crystal, and the semilocal search for the defect's structures."]}}